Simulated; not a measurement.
{"formula": "Bi2O3", "space_group": "P2_1/c", "property": "sound speeds, the Debye temperature, and rough estimates of the thermal conductivity", "method": {"name": "Christoffel's equation for sound, starting from the crystal as relaxed in revPBE", "program": "dft", "run_in": "revPBE", "by_quantity": ["Debye temperature, longitudinal speed of sound, transverse speed of sound: revPBE, from the elastic constants"], "in_general": "The elastic constants, from strained cells in the ground state's own method, give the speeds and the Debye temperature. Cahill's model gives the conductivity of a glass, and Slack's formula a rough one for the crystal, with no scattering calculated and the anharmonicity guessed from Poisson's ratio. In our test on 51 measured crystals, with r²SCAN's elastic constants, Slack's was typically off by a factor of 2.6, either way. The ground state's own program gives the stresses. Our own scripts fit the elastic constants to them, and apply the published formulas.", "caveats": ["revPBE has no long-range dispersion forces, so any speed that rests on contacts between neutral layers, chains or molecules is unsure."]}, "notes": ["revPBE has no long-range dispersion forces, so any speed that rests on contacts between neutral layers, chains or molecules is unsure."], "values": {"longitudinal_sound_speed_of_a_polycrystal_in_km/s": 2.57, "shear_sound_speed_of_a_polycrystal_in_km/s": 1.6, "Debye_mean_of_the_sound_speeds_in_km/s": 1.7, "highest_sound_speed_in_any_direction_in_km/s": 3.63, "lowest_sound_speed_in_any_direction_in_km/s": 1.14, "acoustic_impedance_of_a_polycrystal_in_MRayl": 21.8, "Debye_temperature_from_the_elastic_constants_in_K": 193, "least_lattice_thermal_conductivity_at_300_K_by_Cahill's_model_in_W/(m_K)": 0.45, "lattice_thermal_conductivity_at_300_K_by_Slack's_formula_in_W/(m_K)": 1.7}, "structure": {"cell": {"a": 5.967, "b": 8.675, "c": 7.68, "beta": 112.99}, "sites": [["Bi", "4e", 0.026, 0.1739, 0.3621], ["Bi", "4e", 0.4571, 0.5329, 0.7221], ["O", "4e", 0.2334, 0.5276, 0.9909], ["O", "4e", 0.2673, 0.5515, 0.3727], ["O", "4e", 0.2743, 0.1908, 0.2073]], "relaxed_in": "revPBE", "starting_structure": "a measured one from the Crystallography Open Database"}, "notes_on_the_results": {"notes": ["Sound, from the elastic constants by the DFT code's revPBE: in a polycrystal 2.57 km/s lengthwise and 1.60 in shear, from a bulk modulus of 27.2 GPa, a shear modulus of 21.6 GPa and a density of 8.46 g/cm³. Its acoustic impedance is 21.8 MRayl.", "The three waves' speeds in km/s are 3.00, 1.81 and 1.76 along a; 1.76, 1.67 and 1.44 along b; 3.09, 1.83 and 1.47 along c. Over all directions they range from 1.14 to 3.63.", "Debye temperature: 193 K, from a mean speed of 1.70 km/s, which is over the single crystal's directions and weights the slowest waves most.", "Cahill's model gives 0.45 W/(m K) at 300 K for the conductivity that its lattice would have as a glass, which is roughly the least that it could have.", "Slack's formula gives 1.7 W/(m K) at 300 K, for 20 atoms in the primitive cell and a Grüneisen parameter of 1.23, which is only guessed from Poisson's ratio, 0.19. No scattering of phonons was calculated."]}, "run_times": {"this_calculation": ["revPBE relaxation in a fixed cell for the elastic constants, 9 runs (20 atoms, 48 k-points): from 3 s (1 step) to 38 s (8 steps) on 16 vCPUs, summing to 3.8 min."]}}